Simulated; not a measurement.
{"formula": "SrIr4In2Ge4", "space_group": "I-42m", "property": "elastic stiffness", "method": {"name": "r²SCAN, from the stresses under strains of about 1% with the atoms relaxed, at 0 K", "program": "dft", "known_error": "In our tests of r²SCAN on semiconductors and insulators without moments, the bulk modulus was typically 6% from the measured one (167 crystals), and the shear modulus 4%, mostly too high (57). The strained cells have tetrahedra with Blöchl's correction."}, "notes": ["The constants are the independent ones, in Voigt's notation, with x along a and y in the plane of a and b.", "The first three moduli are a polycrystal's, as Hill's means of Reuss's and Voigt's bounds, and they give the sound speeds and the Debye temperature. The hydrostatic bulk modulus is a single crystal's, in the limit of zero pressure. The minimum conductivity is Cahill's estimate of what vibrations alone would carry in the same solid fully disordered, at high temperature, and isn't the crystal's.", "An elastically stable crystal can still have unstable vibrations.", "The values leave out spin–orbit coupling.", "The remaining notes are on the crystal's structure and ground state.", "In an intermetallic compound, boride, carbide or silicide of a transition metal, the gap in r²SCAN can be too wide as well as too narrow."], "values": {"bulk_modulus_GPa": 145, "shear_modulus_GPa": 84.3, "young_modulus_GPa": 212, "poisson_ratio": 0.26, "elastically_stable": true, "elastic_constants_GPa": {"C11": 261, "C12": 59.5, "C13": 107, "C33": 243, "C44": 99.9, "C66": 67.8}, "density_g_per_cm3": 10.8, "hydrostatic_bulk_modulus_GPa": 145, "bulk_modulus_bounds_GPa": [145, 146], "shear_modulus_bounds_GPa": [82.4, 86.2], "universal_anisotropy_index": 0.23, "bulk_over_shear_modulus": 1.72, "young_moduli_along_x_y_z_GPa": [213, 213, 171], "linear_compressibilities_along_x_y_z_per_TPa": [2.48, 2.48, 1.94], "longitudinal_sound_speed_km_per_s": 4.88, "transverse_sound_speed_km_per_s": 2.79, "mean_sound_speed_km_per_s": 3.1, "debye_temperature_K": 345, "minimum_lattice_thermal_conductivity_W_per_m_K": 0.81}, "structure": {"cell": {"a": 6.957, "c": 8.74}, "sites": [["Sr", "2a", 0, 0, 0], ["Ir", "8i", 0.1573, 0.1573, 0.3969], ["In", "4c", 0, 0.5, 0], ["Ge", "8i", 0.1832, 0.1832, 0.6931]], "relaxed_in": "r²SCAN", "starting_structure": "a calculated one, made by putting other elements into a structure from the Materials Project or the Crystallography Open Database and relaxing it with the learned potential PET-OMat"}, "ground_state": {"method": "r²SCAN", "program": "dft", "energy_above_hull_meV_per_atom": 0, "magnetic_order": "none"}, "run_times": {"this_property": ["r²SCAN relaxation in a fixed cell for the elastic constants, 4 runs (11 atoms, 11×11×11 k-mesh): from 43 s (4 steps) to 2.1 min (5 steps) on 16 vCPUs, summing to 5.0 min."]}}